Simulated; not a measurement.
{"formula": "CsAgFe2I8", "space_group": "P-3", "property": "refractive index and optical absorption", "method": {"name": "r²SCAN+U+rVV10 by independent particles, moved to HSE06's gap, without excitons, local fields, phonons or spin–orbit coupling", "program": "dft", "known_error": "We have no test on magnets, and in our tests on 54 other crystals with direct gaps over 1.2 eV, it missed the refractive index measured below the gap by 3% on average."}, "notes": ["In a magnet one shift for all transitions is crude, and those within an ion's own shell, which colour many such crystals, are missing. Its magnetic order, with its orbitals, has less symmetry than the given structure, and so adds to any difference between polarisations. Domains, or warmth, would average that part out. If p, d or f levels of I form a band edge, spin–orbit coupling mixes them, which can brighten a weak or forbidden transition, though not one that parity forbids.", "Spin–orbit coupling, which is left out, narrows the band gap by an estimated 0.11 eV, and may move the onsets by as much.", "The onsets share the error of HSE06's gap. In our tests on 44 magnetic insulators of 3d metals, HSE06 missed the measured gap, mostly an edge of absorption, by 0.7 eV on average, and was usually too wide.", "The remaining notes are on the crystal's structure and ground state.", "In our tests on five chlorides and bromides, the gap in r²SCAN with a U was up to 1.5 eV too narrow.", "With spin–orbit coupling a gap in r²SCAN+U+rVV10 is usually too narrow, so it needn't be nearer the real one than the gap without.", "r²SCAN+U+rVV10 can choose the wrong magnetic order, or give one to a crystal that really has none."], "caution": "Some of these results are doubtful; see the notes after them.", "values": {"refractive_index_at_long_wavelengths": 2.29, "electronic_permittivity": 5.22, "refractive_index_at_589_nm": 3.1, "refractive_index_at_589_nm_by_polarisation": {"across c": 3.18, "along c": 2.93}, "birefringence_at_long_wavelengths": 0.032, "birefringence_at_589_nm": 0.378, "abbe_number": null, "onset_of_direct_absorption_at_1_per_μm_eV": 1.99, "onset_above_band_gap_eV": 0.07, "onset_of_direct_absorption_at_10_per_μm_eV": 2.12, "direct_absorption_at_589_nm_per_μm": 8.9, "efficiency_of_an_ideal_solar_cell_0.5_μm_thick_by_direct_absorption_percent": 22.3}, "structure": {"cell": {"a": 7.237, "c": 10.283}, "sites": [["Cs", "1a", 0, 0, 0], ["Ag", "1b", 0, 0, 0.5], ["Fe", "2d", "1/3", "2/3", 0.2524], ["I", "2d", "1/3", "2/3", 0.004], ["I", "6g", -0.0064, 0.3308, 0.3277]], "relaxed_in": "r²SCAN+U+rVV10 (U = 2.5 eV on Fe)", "starting_structure": "a calculated one from the Alexandria database"}, "ground_state": {"method": "r²SCAN+U+rVV10", "program": "dft", "energy_above_hull_meV_per_atom": 38, "magnetic_order": "antiferromagnetic"}, "notes_on_the_results": {"notes": ["Every transition is moved up by 0.74 eV, which makes the least direct gap 1.95 eV, as in HSE06. The band gap in HSE06 is 1.92 eV, and without phonons nothing is absorbed between the two.", "The transition across r²SCAN+U+rVV10's least direct gap is weak: its Kane energy 2|p|²/m is 0.02 eV, as a mean over polarisations (0.02 across c and 0.01 along c). No transition at that point up to 3.0 eV higher has a mean Kane energy of 1 eV.", "The polarisations' onsets lie close together: their spread, from where one reaches 1 per μm to where all do, is 0.04 eV.", "Up to 9 eV, the mean ε₂, smoothed by 0.1 eV, has peaks of 4.7 at 2.4 eV, 3.2 at 6.1 eV and 6.7 at 7.6 eV.", "Light of 589 nm lies above the direct gap, so the index there is the real part of a complex one, which we haven't tested and which can change fast with the wavelength. The mean index doesn't rise from 656 nm to 486, where it is 2.72 and 2.42, so it has no Abbe number.", "Sunlight (AM1.5G) offers 16.4 mA/cm² above the band gap of 1.92 eV, of which a film 500 nm thick on a mirror, with no reflection at its front, absorbs 14.9. With only the radiative loss of a perfect absorber with that gap, a film's efficiency would be 22.3%.", "The order of its spins splits polarisations that the given structure makes alike, so the spread of the onsets is unsure, and the birefringence may owe something to that order.", "The remaining notes are on the crystal's structure and ground state.", "In its magnetic order, a distortion shifts atoms by up to 0.01 Å, which is averaged out in the structure that is given.", "The ground state's band edges weren't searched for again with spin–orbit coupling, so its gap with that may be too wide."]}, "run_times": {"this_property": ["HSE06 single point with band energies (24 atoms, 6 k-points, bands at 6 k-points, spin-polarised): 2.3 min on 32 vCPUs (Intel Xeon).", "r²SCAN+U+rVV10 single point with independent-particle optics (24 atoms, 72 k-points, 372 bands, k·p interpolation between the k-points, spin-polarised): 12 min on 16 vCPUs (Intel Xeon).", "r²SCAN+U+rVV10 single point with independent-particle optics (24 atoms, 72 k-points, 1 k-point for the optics, 62 empty bands, spin-polarised): 4.9 min on 16 vCPUs (Intel Xeon).", "Together these used 5.6 vCPU-hours."]}}